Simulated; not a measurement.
{"what": "Decomposition of Ni(CH2CHCH2)2 in the gas", "formula": "NiC6H10", "abbreviations": {"CH2CHCH2": "allyl"}, "about": "The first step by which one uncharged molecule falls into two, in the gas, which competes with atomic layer deposition. Routes of several steps, chains of radicals, reactions between molecules and those on surfaces weren't searched, and any of them can be far faster. The molecule is a precursor, a co-reactant or a possible by-product of a cycle that deposits a conductor, and may never have been made. Formulas show which atoms are joined, and no multiple bonds.", "method": {"program": "Our DFT code, in Gaussian basis sets, with all electrons and scalar relativity (X2C), but for the values that are marked as in plane waves.", "search": "The learned potential OrbMol-v2 searched each species' shapes, conformers and spins. It also ranked the breaking of every bond outside a ring, and the usual eliminations, in which an atom or group moves through a ring of up to six to another that then leaves. It sought the saddles of up to six with low products. DFT followed the loss of each ligand from a metal, and what the potential found likeliest of the rest. Retro-ene steps, those that break two bonds of a ring, and most within one alkyl group weren't searched.", "structures": "The lowest few forms of each low spin, and the saddles, were relaxed in PBE0-D3(BJ), which also gave the harmonic vibrations. That used x2c-TZVPPall on C and H, and the energies' basis on other atoms.", "energies": "Single points on those structures, each with a search for lower electronic states, in x2c-TZVPPall (quadruple zeta from K on) with added diffuse functions, and with no counterpoise correction. Open shells are unrestricted, and so is a singlet where that lowers it. Each species has the spin that is lowest in ωB97M-V, which is the main method, and a saddle has the molecule's. ωB97M(2) is a double hybrid, which can fail badly for a partly filled d shell.", "CCSD(T)": "On restricted Hartree–Fock orbitals, in x2c-TZVPPall, plus MP2's change on going to x2c-QZVPPall with added diffuse functions. Hf to Hg instead have cc-pwCVTZ-PP and cc-pwCVQZ-PP, with core potentials. The valence is correlated, with any shells just under it. It isn't extrapolated to a complete basis.", "ωB97M-V in PySCF": "A repeat in a second code, PySCF, on the same structures, in def2-TZVPPD, which has core potentials beyond Kr and otherwise no relativity.", "plane_waves": "Four functionals that are used on metals' surfaces are shown for comparison, and enter no rate. They are PAW single points on the same structures and spins, with 10 Å or more between periodic images, and cutoffs centred on 510 or 570 eV. RPBE has no dispersion, and optB88-vdW is close kin to rev-vdW-DF2, so their agreement shows little.", "thermal_terms": "An ideal gas of rigid rotors with unscaled harmonic vibrations, in one conformer. The entropy of modes under about 100 cm⁻¹ is damped by Grimme's formula. All the methods share these terms, and the spin–orbit shift.", "charges_and_bond_orders": "Intrinsic charges come from our DFT code's own form of intrinsic atomic orbitals, and bond orders are Wiberg–Mayer indices in similar orbitals.", "rates": "A channel with a saddle has transition-state theory's rate, with no tunnelling. One without is a rough ceiling, as no path was calculated: the equilibrium constant, times the rate at which its products would rejoin at every collision of hard spheres 5 Å across. That ceiling and kT/h cap every channel. A barrier to rejoining, a change of spin or the need to line up can make the real rate lower by powers of ten. Each is then slowed to 100 Pa of N2 by Lindemann and Hinshelwood's formula, with strong collisions and harmonic states. They're forward rates alone, and an error of 10 kJ/mol changes one 8-fold at 300 °C. The shared entropies' error can be tenfold too, and isn't in the spread."}, "check_against_measurements": "A check on 9 measured activation energies (of β-hydride elimination from alkyls of B, Al and Ga, and of the decay of SiH4, Si2H6 and GeH4) missed its marks, as only 5 gave a saddle in PBE0. With ωB97M-V added for such saddles, 9 of the same cases give one, and ωB97M-V is off by a mean of 10 kJ/mol (6.3%), and most on Si2H6, whose saddle lies under its products. Its changes between like molecules are 83% off, and too few are clear for a verdict. On 30 measured transition metals' bond enthalpies (nearly all to F, Cl or methyl, and none of them to Zr or Hf), ωB97M-V is off by a mean of 18 kJ/mol (4.8%), and passes the marks that were set beforehand. Those had too few cases like this molecule's fastest channel to check it. Against 5 measured rates of silanes' and aluminium alkyls' eliminations at high pressure, the rates were off by a mean factor of 18.1 in ωB97M-V, 19.8 in PBE0-D3(BJ) and 86.0 in r²SCAN-D4. As free-energy barriers, in ωB97M-V, 8 differences between them of over 0.2 eV (0.68 on average) were 29% off, and 100% had the right sign. So ωB97M-V missed our pass mark (tenfold, with differences under 50% off and 85% right in sign). No transition metal's rate was checked, nor the slowing at low pressure.", "searched": {"starts_of_the_molecule": 42, "channels_ranked_by_the_learned_potential": 7, "saddles_sought": 3, "saddles_that_it_found": 2}, "doubts": ["Some of these results are doubtful; see the notes after them."], "channels": [{"reaction": "Ni(CH2CHCH2)2 → Ni + CH2CHCH2CH2CHCH2", "how": "C and C join and leave the same Ni", "products_less_the_molecule": {"enthalpy_at_298_K_kJ_per_mol": {"ωB97M-V": 249.1, "PBE0-D3(BJ)": 266.0, "r²SCAN-D4": 356.0, "ωB97M(2)": 421.6, "CCSD(T)": 333.1, "ωB97M-V in PySCF": 243.9}, "agreement": "They agree on its sign, and span 178 kJ/mol, or 71% of ωB97M-V's.", "the_same_in_plane_waves": {"rev-vdW-DF2": 364.3, "r²SCAN+rVV10": 361.7, "optB88-vdW": 348.9, "RPBE": 306.5}, "spin–orbit_shift_within_those_kJ_per_mol (only degenerate radicals' and atoms' first-order lowering)": -7.2, "PBE0-D3(BJ)_entropy_at_298_K_and_1_bar_J_per_mol_K": 166}, "spin": "Reaching the products' lowest spins needs a change of spin, whose crossing wasn't calculated.", "saddle": {"notes": "It's the lowest of 16 tries with the learned potential, refined in PBE0-D3(BJ). Only the potential's own saddle, which lies close by, was followed downhill to both sides. In ωB97M-V's enthalpy it lies below the separate products.", "over_the_molecule": {"enthalpy_at_298_K_kJ_per_mol": {"ωB97M-V": 138.0, "PBE0-D3(BJ)": 132.0, "r²SCAN-D4": 131.7, "ωB97M(2)": 106.1, "CCSD(T)": 136.8, "ωB97M-V in PySCF": 133.3}, "agreement": "They agree on its sign, and span 32 kJ/mol, or 23% of ωB97M-V's.", "the_same_in_plane_waves": {"rev-vdW-DF2": 117.0, "r²SCAN+rVV10": 131.3, "optB88-vdW": 120.8, "RPBE": 123.0}, "PBE0-D3(BJ)_entropy_at_298_K_and_1_bar_J_per_mol_K": -9}, "in_PBE0-D3(BJ)": {"imaginary_wavenumber_cm⁻¹": 339, "breaking": [{"bond": "Ni–C", "length_Å": 2.117, "PBE0_order": 0.13}, {"bond": "Ni–C", "length_Å": 2.117, "PBE0_order": 0.13}], "forming": [{"bond": "C–C", "length_Å": 1.881, "PBE0_order": 0.72}], "atoms_Å": "Ni 0.000 0.000 0.000; C 1.558 -0.777 0.988; H 2.591 -0.706 0.673; H 1.204 -1.787 1.184; C 0.954 0.331 1.594; H 1.500 1.270 1.633; C -0.446 0.360 2.038; H -0.839 -0.588 2.400; H -0.658 1.160 2.741; C -1.736 0.921 0.788; H -2.578 0.738 1.449; H -1.545 1.987 0.688; C -1.817 0.176 -0.476; H -2.400 -0.741 -0.469; C -1.071 0.493 -1.618; H -1.177 -0.121 -2.502; H -0.727 1.509 -1.800"}}, "ceiling_on_the_forward_rate_at_300_°C": {"log10_per_s_in_100_Pa_of_N2": {"ωB97M-V": -4.4, "PBE0-D3(BJ)": -6.0, "r²SCAN-D4": -14.2, "ωB97M(2)": -20.2, "CCSD(T)": -12.1}, "in_ωB97M-V": {"at_high_pressure": {"log10_per_s": -4.4, "Arrhenius_energy_kJ_per_mol": 242, "log10_of_the_prefactor_per_s": 17.6}, "log10_of_the_share_of_10_Pa_of_this_reactant_that_this_step_alone_would_split_at_equilibrium": -5.1}}}, {"reaction": "Ni(CH2CHCH2)2 → Ni(CH2CHCH2) + CH2CHCH2", "how": "a ligand leaves the metal", "products_less_the_molecule": {"enthalpy_at_298_K_kJ_per_mol": {"ωB97M-V": 320.9, "PBE0-D3(BJ)": 320.0, "r²SCAN-D4": 353.6, "ωB97M(2)": 418.0, "CCSD(T)": 376.3, "ωB97M-V in PySCF": 307.0}, "agreement": "They agree on its sign, and span 111 kJ/mol, or 35% of ωB97M-V's.", "the_same_in_plane_waves": {"rev-vdW-DF2": 355.7, "r²SCAN+rVV10": 359.2, "optB88-vdW": 346.8, "RPBE": 303.6}, "PBE0-D3(BJ)_entropy_at_298_K_and_1_bar_J_per_mol_K": 202}, "ceiling_on_the_forward_rate_at_300_°C": {"log10_per_s_in_100_Pa_of_N2": {"ωB97M-V": -8.8, "PBE0-D3(BJ)": -8.7, "r²SCAN-D4": -11.8, "ωB97M(2)": -17.7, "CCSD(T)": -13.9}, "in_ωB97M-V": {"at_high_pressure": {"log10_per_s": -8.8, "Arrhenius_energy_kJ_per_mol": 319, "log10_of_the_prefactor_per_s": 20.2}, "log10_of_the_share_of_10_Pa_of_this_reactant_that_this_step_alone_would_split_at_equilibrium": -7.3}}}, {"reaction": "Ni(CH2CHCH2)2 → NiH(CH2CHCH2) + CH2CCH2", "how": "an elimination", "products_less_the_molecule": {"enthalpy_at_298_K_kJ_per_mol": {"ωB97M-V": 291.3, "PBE0-D3(BJ)": 310.0, "r²SCAN-D4": 316.9, "ωB97M(2)": 340.8, "CCSD(T)": 315.1, "ωB97M-V in PySCF": 289.1}, "agreement": "They agree on its sign, and span 52 kJ/mol, or 18% of ωB97M-V's.", "the_same_in_plane_waves": {"rev-vdW-DF2": 296.9, "r²SCAN+rVV10": 322.7, "optB88-vdW": 290.6, "RPBE": 258.1}, "PBE0-D3(BJ)_entropy_at_298_K_and_1_bar_J_per_mol_K": 188}, "saddle": "In 48 tries the learned potential found no saddle that joins these, which doesn't show that there is none. It has no rate."}], "these_channels_together": {"conditions": "10 Pa of the vapour in 100 Pa of N2. In ωB97M-V at 300 °C the fastest is Ni(CH2CHCH2)2 → Ni + CH2CHCH2CH2CHCH2, which has only a ceiling. It's for single molecules, with no oligomer counted.", "fastest_of_them_at_300_°C": {"ωB97M-V": "Ni(CH2CHCH2)2 → Ni + CH2CHCH2CH2CHCH2", "PBE0-D3(BJ)": "Ni(CH2CHCH2)2 → Ni + CH2CHCH2CH2CHCH2", "r²SCAN-D4": "Ni(CH2CHCH2)2 → Ni(CH2CHCH2) + CH2CHCH2", "ωB97M(2)": "Ni(CH2CHCH2)2 → Ni(CH2CHCH2) + CH2CHCH2", "CCSD(T)": "Ni(CH2CHCH2)2 → Ni + CH2CHCH2CH2CHCH2"}, "log10_of_the_ceiling_on_the_forward_rate_per_s": {"100 °C": {"ωB97M-V": -16.4, "PBE0-D3(BJ)": -18.7, "r²SCAN-D4": -29.0, "ωB97M(2)": -38.0, "CCSD(T)": -28.1}, "200 °C": {"ωB97M-V": -9.1, "PBE0-D3(BJ)": -11.0, "r²SCAN-D4": -18.6, "ωB97M(2)": -25.7, "CCSD(T)": -18.4}, "300 °C": {"ωB97M-V": -4.4, "PBE0-D3(BJ)": -6.0, "r²SCAN-D4": -11.8, "ωB97M(2)": -17.7, "CCSD(T)": -12.1}, "400 °C": {"ωB97M-V": -1.2, "PBE0-D3(BJ)": -2.5, "r²SCAN-D4": -7.1, "ωB97M(2)": -12.1, "CCSD(T)": -7.7}}, "spread_across_methods_in_powers_of_ten": {"100 °C": 21.7, "200 °C": 16.6, "300 °C": 13.2, "400 °C": 10.9}, "°C_at_which_the_ceiling_on_the_forward_rate_reaches_0.01_per_s": {"ωB97M-V": 370, "PBE0-D3(BJ)": 415, "r²SCAN-D4": 555, "ωB97M(2)": 710, "CCSD(T)": 590}, "°C_at_which_Ni(CH2CHCH2)2 → Ni + CH2CHCH2CH2CHCH2_alone_would_split_1%_of_10_Pa_of_its_reactant_at_equilibrium": {"ωB97M-V": 525, "PBE0-D3(BJ)": 580, "r²SCAN-D4": "over 800", "ωB97M(2)": "over 800", "CCSD(T)": "over 800"}}, "species": [{"species": "Ni(CH2CHCH2)2", "spin_in_ωB97M-V": "singlet", "spins_relaxed_in_DFT": ["singlet", "triplet"], "in_PBE0-D3(BJ)": {"ligands": [{"ligand": "CH2CHCH2", "count": 2, "distances_Å": {"Ni–C": [1.957, 1.995, 1.997]}, "summed_bond_order": 1.04, "intrinsic_charge_e": -0.39}], "centre's_charge_e": {"intrinsic": 0.78, "Bader": 0.54}, "dipole_moment_D": 0.01, "highest_filled_level_eV": -6.37, "orbital_gap_eV": 6.18, "zero_point_energy_kJ_per_mol": 371.0, "entropy_at_298_K_J_per_mol_K": 355, "atoms_Å": "Ni 0.000 0.000 0.000; C 1.783 -0.886 0.149; H 2.598 -0.706 -0.540; H 1.477 -1.925 0.245; C 1.550 0.021 1.195; H 2.112 0.951 1.207; C 0.374 -0.058 1.959; H -0.052 -1.025 2.212; H 0.124 0.749 2.636; C -1.786 0.882 -0.150; H -2.601 0.697 0.537; H -1.484 1.922 -0.243; C -1.547 -0.021 -1.199; H -2.107 -0.954 -1.215; C -0.371 0.062 -1.960; H -0.117 -0.741 -2.639; H 0.055 1.032 -2.207"}}, {"species": "Ni(CH2CHCH2)", "spin_in_ωB97M-V": "doublet", "spins_relaxed_in_DFT": ["doublet", "quartet"], "in_PBE0-D3(BJ)": {"ligands": [{"ligand": "CH2CHCH2", "count": 1, "distances_Å": {"Ni–C": [1.909, 2.024, 2.025]}, "summed_bond_order": 1.26, "intrinsic_charge_e": -0.68}], "centre's_charge_e": {"intrinsic": 0.68, "Bader": 0.47}, "atoms_Å": "Ni 0.000 0.000 0.000; C 1.260 -1.343 -0.843; H 0.601 -2.072 -1.310; H 2.142 -1.758 -0.373; C 1.333 -0.025 -1.366; H 2.231 0.554 -1.157; C 0.212 0.664 -1.901; H -0.541 0.116 -2.462; H 0.339 1.699 -2.195"}}, {"species": "CH2CHCH2", "spin_in_ωB97M-V": "doublet", "in_PBE0-D3(BJ)": {"bond_lengths_Å": {"C–H": [1.08, 1.09], "C–C": [1.38]}, "atoms_Å": "C 0.000 0.000 0.000; H -0.491 -0.915 0.302; H 0.839 0.341 0.595; C -0.421 0.713 -1.101; H -1.267 0.323 -1.661; C 0.154 1.884 -1.545; H -0.220 2.401 -2.418; H 1.000 2.319 -1.027"}}, {"species": "Ni", "spin_in_ωB97M-V": "triplet", "spins_relaxed_in_DFT": ["singlet", "triplet"], "other_low_spins'_electronic_energies_over_it_kJ_per_mol": {"broken-symmetry singlet": {"ωB97M-V": 23.7, "PBE0-D3(BJ)": 16.1, "r²SCAN-D4": 34.2, "ωB97M(2)": -5.8}}}, {"species": "CH2CHCH2CH2CHCH2", "spin_in_ωB97M-V": "singlet", "in_PBE0-D3(BJ)": {"bond_lengths_Å": {"C–H": [1.08, 1.09, 1.1], "C–C": [1.32, 1.49, 1.53]}, "atoms_Å": "C 0.000 0.000 0.000; H -0.006 -0.811 -0.721; H -0.392 0.954 -0.330; C 0.463 -0.175 1.229; H 0.452 0.666 1.921; C 1.029 -1.448 1.760; H 0.948 -2.232 1.002; H 0.444 -1.781 2.624; C 2.490 -1.299 2.198; H 3.076 -0.966 1.334; H 2.571 -0.514 2.956; C 3.056 -2.572 2.728; H 3.068 -3.412 2.037; C 3.519 -2.747 3.958; H 3.523 -1.936 4.679; H 3.912 -3.701 4.287"}}, {"species": "NiH(CH2CHCH2)", "spin_in_ωB97M-V": "singlet", "spins_relaxed_in_DFT": ["singlet", "triplet"], "other_low_spins'_electronic_energies_over_it_kJ_per_mol": {"triplet": {"ωB97M-V": 22.5, "PBE0-D3(BJ)": 15.9, "r²SCAN-D4": 39.1, "ωB97M(2)": 114.1}}, "in_PBE0-D3(BJ)": {"ligands": [{"ligand": "CH2CHCH2", "count": 1, "distances_Å": {"Ni–C": [1.898, 1.962, 2.073]}, "summed_bond_order": 1.28, "intrinsic_charge_e": -0.28}, {"ligand": "H", "count": 1, "distances_Å": {"Ni–H": [1.484]}, "summed_bond_order": 0.64, "intrinsic_charge_e": -0.36}], "centre's_charge_e": {"intrinsic": 0.64, "Bader": 0.49}, "atoms_Å": "Ni 0.000 0.000 0.000; C -0.368 2.036 0.137; H -1.453 1.963 0.139; H 0.060 2.785 -0.517; C 0.378 1.520 1.182; H 1.422 1.803 1.282; C -0.103 0.361 1.861; H 0.561 -0.175 2.527; H -1.159 0.280 2.111; H 0.086 -1.473 0.155"}}, {"species": "CH2CCH2", "spin_in_ωB97M-V": "singlet", "in_PBE0-D3(BJ)": {"bond_lengths_Å": {"C–H": [1.08], "C–C": [1.3]}, "atoms_Å": "C 0.000 0.000 0.000; H -0.101 0.753 0.773; H -0.840 -0.154 -0.668; C 1.090 -0.696 -0.121; C 2.181 -1.391 -0.241; H 2.994 -1.053 -0.872; H 2.307 -2.331 0.285"}}], "relaxed_again_in_plane_waves": {"method": "From the same search, relaxed in rev-vdW-DF2 with the spin held, and with vibrations by finite differences. Its entropy is harmonic, at 1 bar, with softer modes raised to 50 cm⁻¹.", "species": [{"species": "Ni(CH2CHCH2)2", "in_rev-vdW-DF2": {"spin": "singlet", "entropy_at_298_K_J_per_mol_K": 363, "wavenumbers_cm⁻¹_(imaginary_as_negative)": "97 121 140 320 370 380 394 403 452 473 497 663 697 745 757 831 865 875 890 893 893 957 982 1004 1007 1203 1204 1206 1206 1378 1380 1451 1452 1483 1489 3014 3014 3017 3018 3024 3025 3111 3111 3112 3113"}}]}, "notes_on_the_results": {"doubts": ["The fastest channel, Ni(CH2CHCH2)2 → Ni + CH2CHCH2CH2CHCH2, needs a change of spin, so its real rate may be lower by many powers of ten.", "ωB97M-V's energy of Ni(CH2CHCH2)2 → Ni + CH2CHCH2CH2CHCH2 is 84 kJ/mol below CCSD(T)'s 334 (both electronic), so the main value is unsure.", "The energy of Ni(CH2CHCH2)2 → Ni + CH2CHCH2CH2CHCH2 by ωB97M(2) lies 66 kJ/mol outside the other functionals' 250 to 357 (all electronic). Either side may be wrong.", "ωB97M-V's energy of Ni(CH2CHCH2)2 → Ni(CH2CHCH2) + CH2CHCH2 is 55 kJ/mol below CCSD(T)'s 390 (both electronic), so the main value is unsure.", "The energy of Ni(CH2CHCH2)2 → Ni(CH2CHCH2) + CH2CHCH2 by ωB97M(2) lies 64 kJ/mol outside the other functionals' 334 to 367 (all electronic). Either side may be wrong.", "CCSD(T) is unsure for Ni(CH2CHCH2)2, whose T1 diagnostic is 0.046.", "CCSD(T) is unsure for Ni(CH2CHCH2), whose T1 diagnostic is 0.048.", "Our DFT code warned of CH2CHCH2 in CCSD(T) (reference not lowest), so that method's value is less sure.", "The methods disagree on the spin of Ni: the broken-symmetry singlet is lower in ωB97M(2). Every value is for the triplet.", "CCSD(T) is unsure for NiH(CH2CHCH2), whose T1 diagnostic is 0.063."]}, "run_times": ["search over shapes, conformers and spins, with the learned potential OrbMol-v2, 6 runs (7 to 17 atoms): 20 to 115 s each on 4 vCPUs (AMD EPYC).", "rev-vdW-DF2 relaxations and vibrations in plane waves, in our DFT code (17 atoms): 1,299 s on 8 vCPUs (AMD EPYC).", "single points in four functionals in plane waves, in our DFT code, 9 runs (1 to 17 atoms): 64 to 369 s each on 8 vCPUs (AMD EPYC).", "PBE0-D3(BJ) relaxations and vibrations, in our DFT code (17 atoms): 156 s on 8 vCPUs (AMD EPYC).", "single points in four functionals, with PBE0's charges and bond orders, in our DFT code, 2 runs (17 atoms): 265 to 315 s each on 8 vCPUs (AMD EPYC).", "survey of the ways to fall apart, with the learned potential OrbMol-v2 (17 atoms): 52 s on 4 vCPUs (AMD EPYC).", "CCSD(T) in a triple-zeta basis, and MP2 in a quadruple-zeta one, in our DFT code, 3 runs (16 to 17 atoms): 54 to 458 s each on 16 vCPUs (AMD EPYC).", "PBE0-D3(BJ) relaxations and vibrations, in our DFT code, 6 runs (1 to 16 atoms): 21 to 291 s each on 4 vCPUs (AMD EPYC).", "single points in four functionals, with PBE0's charges and bond orders, in our DFT code, 8 runs (1 to 16 atoms): 17 to 362 s each on 4 vCPUs (AMD EPYC).", "CCSD(T) in a triple-zeta basis, and MP2 in a quadruple-zeta one, in our DFT code, 4 runs (8 to 10 atoms): 17 to 260 s each on 8 vCPUs (AMD EPYC).", "search for a saddle point, with the learned potential OrbMol-v2, 3 runs (17 atoms): 135 to 454 s each on 4 vCPUs (AMD EPYC).", "CCSD(T) in a triple-zeta basis, and MP2 in a quadruple-zeta one, in our DFT code, 2 runs (1 to 7 atoms): 6 to 18 s each on 4 vCPUs (AMD EPYC).", "PBE0-D3(BJ) saddle search and vibrations, in our DFT code (17 atoms): 136 s on 8 vCPUs (AMD EPYC)."]}